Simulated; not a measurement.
{"material": "amorphous SiO₂/largely crystalline HfO₂ with an oxide layer of 50% Tc and 50% Y, at 3.6×10¹⁴ cations/cm²", "family": "thinner and thicker dipole layers between amorphous silica and largely crystalline hafnia", "design": {"dopant": "Tc", "codopant": "Y", "share": 50, "cations": 4}, "added_cations_1e14_per_cm2": {"Tc": 1.81, "Y": 1.81}, "method": "Learned potentials made this structure. NEP89 quenched the two films, and PET-MAD relaxed them, and then, with every mass set to 25 u, melted the middle of the stack at 5000 K, held it at 3200 K for 4.5 ps, cooled it to 1400 K in 9 ps and then to 100 K, and relaxed it. r²SCAN at 500 eV (PAW, Γ point, dipole correction) then relaxed it for up to 12 steps, towards 0.12 eV/Å. Atoms tagged 0 stayed where the potentials put them, and those tagged 2 moved as one body. The undoped stacks' and crystalline oxides' values were calculated beforehand in the DFT code, with the same PAW files. A threshold shift is the vacuum step of a blank, which is the same stack with a layer of HfO₂, less this stack's. In trials with Tc alone, at eight cations a cell, no chain of bonds joined the silica to the hafnia in 8 of 11 cells. The shift of such a cell is that of two separate faces with the oxide between them, and not of a bonded gate stack. The blank's layer has as many cations as this one. What HSE06 adds to the blank is taken from a blank with eight. No cell was tested for whether bonds still join the silica to the hafnia.", "check_against_measurements": "At this dose the method failed its check. With La, Al and Y, mean shifts from the blank were 0.165 V off, where predicting no shift gives 0.166, though the three came out in the measured order. From the stack with no layer, which wasn't the check's zero, they were 0.05 V off. The measured values were interpolated or scaled from other doses, and the other elements and quantities are unchecked at this one. No measured shift was compared for Tc. Measured with Y alone, in other stacks: −0.14 V for 0.1 nm of its oxide, and −0.22 V for 0.7 nm (Zheng et al., IEEE Transactions on Electron Devices, 2022).", "limits": "There is no silicon channel, gate metal or fixed charge, and the layer was put at the interface by hand. The potentials have no explicit long-range electrostatics. PET-MAD's energies favour large dipoles more than r²SCAN's do, so it probably exaggerates differences between layers. The slab's free faces can set its gap. The melt's height is fixed by an assumed volume for each oxide, which the added thickness mostly repeats.", "note": "This is one small glass. Its step scatters from glass to glass by 0.6 to 1.2 V, depending on the layer, so only the mean of many is a prediction. A state's shares are as the DFT code divides it among the atoms, and another division would give other shares.", "zero_of_the_shifts": "The blank only adds HfO₂ to HfO₂, which should shift nothing, yet its vacuum step lies 0.21 ± 0.05 V from that of the stack with no layer, for an unknown cause. So the zero of these shifts is unsure by about that much, and those from the blank were mostly more negative than the measured ones.", "threshold_shift_of_all_cells_V": {"mean": -0.266, "standard_error": 0.083, "cells": 114, "mean_from_the_stack_with_no_layer": -0.044}, "r2SCAN": {"vacuum_step_hafnia_less_silica_eV": -0.15, "slab_gap_eV": 1.372, "highest_filled_state_shares": {"Si": 0.0, "O": 0.95, "Hf": 0.04, "Tc": 0.0, "Y": 0.0}, "lowest_empty_state_shares": {"Si": 0.0, "O": 0.5, "Hf": 0.02, "Tc": 0.47, "Y": 0.0}, "threshold_shift_V": -1.031, "largest_force_left_eV_per_angstrom": 0.052, "dopants": {"Tc": {"effective_coordination_number": 4.02, "oxygen_bond_angstrom": 1.737, "share_of_its_oxygens_on_Si": 0.0, "share_of_its_oxygens_on_Hf": 0.75}, "Y": {"effective_coordination_number": 4.7, "oxygen_bond_angstrom": 2.255, "share_of_its_oxygens_on_Si": 0.1, "share_of_its_oxygens_on_Hf": 1.0}}, "Si_O_Si_bridges": 47, "oxygens_on_one_Si": 2, "O_O_bonds": 0}, "structure_from_the_learned_potentials": {"cell_angstrom": [10.5, 10.5, 29.0], "elements": "Si Si O O O Si O Si Si O O Si O O Si O O O O O O Si O O Si Si Si Si O O O Si O O O O Si O Si O O O O O Si O O O Si O O Si O Si O O Si O O O Si O Si O O O O O Si O Si O O O O Hf O Hf O Hf O O Hf O Hf Hf O O Hf O O O Hf O Hf O Hf O O O Hf O Hf O Hf Hf O Hf O O O O O O O O O O O O Hf O O O O Hf Hf O O Hf O O O Hf Hf Hf O Hf O O Hf O O O O Tc O Y Tc O O O Y O O O O O", "tags": "01101100010001111011011010111101100111011111110010010011101000001100010021211111222212222112121221111122111221211121212122121212122221222111221111111111111111", "positions_angstrom": [[5.265, 9.789, 6.342], [7.53, 5.793, 9.345], [2.518, 3.694, 15.001], [4.364, 3.748, 6.747], [8.615, 5.372, 10.485], [1.677, 4.355, 13.811], [2.082, 4.79, 7.397], [4.171, 7.804, 8.355], [0.012, 1.104, 7.069], [3.62, 9.692, 12.058], [4.382, 6.175, 8.075], [0.307, 8.926, 6.077], [2.952, 1.602, 7.552], [9.488, 1.488, 13.186], [9.236, 8.419, 11.455], [8.083, 3.614, 13.252], [5.146, 7.655, 12.198], [5.263, 8.869, 7.719], [9.92, 3.302, 11.302], [9.518, 9.993, 11.576], [6.665, 4.502, 8.868], [3.802, 8.197, 11.496], [1.799, 2.933, 9.289], [0.81, 10.486, 6.181], [10.26, 0.126, 12.877], [8.231, 9.89, 6.314], [1.121, 6.634, 12.255], [6.544, 7.022, 11.737], [2.609, 4.142, 12.477], [1.318, 0.417, 12.473], [0.596, 0.721, 8.567], [6.715, 3.974, 12.492], [0.204, 3.675, 13.787], [3.448, 6.298, 5.706], [4.139, 8.991, 5.416], [7.796, 7.994, 12.092], [2.742, 0.485, 11.711], [6.741, 3.138, 11.074], [2.056, 1.378, 8.885], [2.492, 7.354, 11.861], [9.358, 8.103, 9.892], [7.393, 0.804, 19.015], [6.527, 6.815, 10.119], [5.194, 3.575, 13.132], [10.07, 4.664, 10.442], [3.61, 1.782, 12.116], [1.498, 8.148, 5.286], [10.365, 4.466, 8.874], [9.552, 3.034, 12.861], [6.758, 9.815, 5.656], [2.825, 8.132, 7.497], [5.787, 3.473, 9.779], [8.307, 6.558, 8.167], [2.994, 7.885, 5.889], [3.978, 8.138, 9.898], [2.664, 0.523, 10.086], [3.92, 3.351, 12.032], [8.932, 0.849, 6.706], [4.378, 1.532, 15.25], [9.318, 9.075, 5.388], [3.603, 5.219, 6.967], [0.397, 2.699, 6.958], [4.455, 2.186, 7.353], [5.073, 0.924, 6.516], [4.427, 3.932, 10.593], [0.722, 5.573, 11.096], [5.297, 2.321, 8.752], [10.45, 8.149, 7.496], [1.056, 3.74, 8.067], [5.585, 8.504, 17.069], [9.045, 8.014, 8.325], [8.076, 9.159, 7.747], [2.086, 5.711, 23.654], [3.641, 9.31, 15.3], [9.081, 5.71, 23.651], [4.485, 6.855, 17.018], [8.6, 1.488, 16.584], [3.981, 3.925, 19.274], [9.027, 5.935, 17.934], [1.799, 9.4, 16.491], [9.075, 2.901, 23.71], [2.08, 0.46, 23.66], [0.332, 1.752, 23.288], [0.336, 0.498, 21.704], [7.758, 5.289, 16.371], [9.088, 9.59, 22.191], [9.086, 0.462, 23.662], [0.332, 3.225, 21.902], [3.834, 7.0, 23.286], [0.524, 9.685, 18.063], [4.023, 5.95, 18.718], [5.583, 8.15, 23.713], [7.386, 5.625, 19.489], [5.579, 0.46, 23.647], [9.0, 8.483, 15.382], [7.341, 0.493, 21.704], [2.084, 4.338, 22.183], [7.602, 3.581, 18.084], [2.096, 4.503, 19.974], [2.177, 9.604, 20.102], [4.652, 3.815, 15.443], [5.268, 9.553, 19.897], [9.079, 4.336, 22.184], [7.319, 5.747, 21.704], [0.234, 4.901, 19.07], [3.786, 0.475, 19.405], [9.394, 9.524, 19.957], [5.576, 4.34, 22.187], [2.086, 2.902, 23.711], [9.02, 4.549, 20.088], [2.084, 8.152, 23.712], [9.791, 1.977, 19.053], [8.107, 6.749, 15.129], [3.913, 3.518, 17.291], [7.338, 8.471, 21.901], [6.377, 5.911, 17.582], [5.579, 5.708, 23.665], [7.632, 7.648, 19.301], [3.821, 0.491, 21.699], [0.552, 3.878, 17.485], [5.584, 9.582, 22.183], [5.576, 2.9, 23.711], [2.841, 7.884, 17.572], [3.834, 8.467, 21.893], [5.796, 0.453, 17.292], [3.828, 1.751, 23.28], [0.536, 0.36, 19.647], [3.83, 3.215, 21.886], [5.741, 4.565, 20.063], [7.333, 7.0, 23.288], [0.336, 8.471, 21.891], [0.338, 5.748, 21.699], [7.326, 3.22, 21.892], [9.67, 8.116, 18.451], [0.336, 7.004, 23.282], [2.085, 9.588, 22.185], [3.838, 5.744, 21.702], [6.686, 9.28, 18.501], [2.007, 1.64, 19.121], [3.302, 0.093, 17.451], [7.329, 1.754, 23.282], [9.088, 8.15, 23.714], [0.658, 6.887, 19.116], [1.339, 5.951, 13.716], [6.61, 3.901, 15.556], [8.287, 1.982, 18.15], [4.404, 5.749, 15.408], [1.933, 2.319, 16.82], [4.904, 10.465, 15.836], [10.369, 7.643, 12.32], [8.329, 9.115, 17.149], [9.932, 9.645, 14.103], [2.696, 7.292, 19.72], [6.2, 10.021, 14.836], [6.645, 5.574, 12.428], [1.257, 0.61, 15.775], [0.106, 7.995, 16.325], [4.745, 2.114, 19.493]]}, "structure_after_r2SCAN": {"cell_angstrom": [10.5, 10.5, 29.0], "elements": "Si Si O O O Si O Si Si O O Si O O Si O O O O O O Si O O Si Si Si Si O O O Si O O O O Si O Si O O O O O Si O O O Si O O Si O Si O O Si O O O Si O Si O O O O O Si O Si O O O O Hf O Hf O Hf O O Hf O Hf Hf O O Hf O O O Hf O Hf O Hf O O O Hf O Hf O Hf Hf O Hf O O O O O O O O O O O O Hf O O O O Hf Hf O O Hf O O O Hf Hf Hf O Hf O O Hf O O O O Tc O Y Tc O O O Y O O O O O", "tags": "01101100010001111011011010111101100111011111110010010011101000001100010021211111222212222112121221111122111221211121212122121212122221222111221111111111111111", "positions_angstrom": [[5.265, 9.789, 6.342], [7.545, 5.785, 9.351], [2.67, 3.944, 15.102], [4.364, 3.748, 6.747], [8.64, 5.37, 10.482], [1.762, 4.401, 13.868], [2.082, 4.79, 7.397], [4.171, 7.804, 8.355], [0.012, 1.104, 7.069], [3.656, 9.706, 12.045], [4.382, 6.175, 8.075], [0.307, 8.926, 6.077], [2.952, 1.602, 7.552], [9.553, 1.508, 13.199], [9.261, 8.454, 11.457], [8.157, 3.64, 13.263], [5.155, 7.636, 12.186], [5.263, 8.869, 7.719], [9.995, 3.339, 11.35], [9.615, 10.009, 11.612], [6.665, 4.502, 8.868], [3.821, 8.21, 11.493], [1.796, 2.932, 9.284], [0.81, 10.486, 6.181], [10.392, 0.188, 12.867], [8.231, 9.89, 6.314], [1.136, 6.651, 12.233], [6.578, 7.054, 11.73], [2.671, 4.1, 12.536], [1.412, 0.57, 12.418], [0.596, 0.721, 8.567], [6.796, 4.019, 12.502], [0.307, 3.67, 13.85], [3.448, 6.298, 5.706], [4.139, 8.991, 5.416], [7.795, 8.074, 12.053], [2.848, 0.539, 11.69], [6.777, 3.169, 11.083], [2.056, 1.378, 8.885], [2.496, 7.393, 11.846], [9.357, 8.148, 9.886], [7.738, 1.164, 19.137], [6.545, 6.811, 10.116], [5.28, 3.67, 13.168], [10.103, 4.676, 10.449], [3.781, 1.787, 12.105], [1.498, 8.148, 5.286], [10.365, 4.466, 8.874], [9.637, 3.062, 12.913], [6.758, 9.815, 5.656], [2.825, 8.132, 7.497], [5.801, 3.472, 9.792], [8.307, 6.558, 8.167], [2.994, 7.885, 5.889], [3.992, 8.15, 9.892], [2.729, 0.556, 10.069], [4.015, 3.373, 12.087], [8.932, 0.849, 6.706], [4.63, 1.885, 15.439], [9.318, 9.075, 5.388], [3.603, 5.219, 6.967], [0.397, 2.699, 6.958], [4.455, 2.186, 7.353], [5.073, 0.924, 6.516], [4.463, 3.956, 10.622], [0.77, 5.596, 11.059], [5.297, 2.321, 8.752], [10.45, 8.149, 7.496], [1.056, 3.74, 8.067], [5.838, 8.877, 17.214], [9.045, 8.014, 8.325], [8.076, 9.159, 7.747], [2.408, 6.101, 23.822], [3.882, 9.675, 15.443], [9.403, 6.101, 23.819], [4.757, 7.208, 17.184], [9.052, 1.777, 16.763], [4.289, 4.304, 19.43], [9.303, 6.279, 18.102], [2.104, 9.734, 16.664], [9.396, 3.292, 23.878], [2.402, 0.85, 23.828], [0.654, 2.142, 23.456], [0.658, 0.889, 21.873], [8.015, 5.579, 16.549], [9.41, 9.98, 22.359], [9.408, 0.852, 23.83], [0.654, 3.615, 22.07], [4.155, 7.391, 23.454], [0.821, 10.027, 18.239], [4.338, 6.323, 18.899], [5.905, 8.541, 23.882], [7.69, 6.015, 19.67], [5.901, 0.85, 23.815], [9.342, 8.723, 15.551], [7.663, 0.884, 21.872], [2.406, 4.728, 22.351], [7.958, 3.91, 18.173], [2.399, 4.89, 20.128], [2.5, 9.97, 20.271], [4.82, 4.188, 15.566], [5.599, 9.936, 20.042], [9.401, 4.726, 22.353], [7.641, 6.137, 21.872], [0.52, 5.263, 19.23], [4.108, 0.844, 19.579], [9.702, 9.893, 20.128], [5.898, 4.731, 22.355], [2.408, 3.293, 23.879], [9.316, 4.922, 20.254], [2.405, 8.543, 23.88], [10.11, 2.351, 19.278], [8.462, 6.999, 15.287], [4.15, 3.903, 17.427], [7.66, 8.861, 22.07], [6.66, 6.284, 17.726], [5.9, 6.099, 23.833], [7.927, 8.028, 19.456], [4.143, 0.882, 21.867], [0.8, 4.194, 17.666], [5.906, 9.972, 22.351], [5.898, 3.291, 23.879], [3.143, 8.247, 17.784], [4.156, 8.857, 22.062], [6.125, 0.817, 17.441], [4.15, 2.142, 23.448], [0.86, 0.693, 19.821], [4.152, 3.605, 22.054], [6.059, 4.936, 20.213], [7.654, 7.39, 23.456], [0.658, 8.861, 22.06], [0.66, 6.138, 21.867], [7.648, 3.611, 22.06], [9.965, 8.468, 18.632], [0.658, 7.395, 23.45], [2.407, 9.979, 22.353], [4.16, 6.134, 21.87], [6.98, 9.653, 18.611], [2.314, 1.981, 19.271], [3.634, 0.443, 17.602], [7.651, 2.144, 23.45], [9.41, 8.541, 23.882], [0.95, 7.245, 19.279], [1.37, 5.974, 13.686], [6.779, 4.295, 15.663], [8.668, 2.321, 18.294], [4.55, 6.112, 15.568], [2.191, 2.643, 17.012], [5.16, 10.817, 16.019], [10.359, 7.623, 12.305], [8.634, 9.425, 17.281], [10.254, 9.716, 14.122], [2.991, 7.627, 19.925], [6.42, 10.356, 14.99], [6.75, 5.622, 12.441], [1.507, 0.932, 15.967], [0.446, 8.298, 16.502], [5.049, 2.492, 19.613]]}, "run_times": ["melt and quench of 2 cells with the learned potential PET-MAD, 64 runs (158 atoms): 2,080 to 5,128 s each on 4 vCPUs (AMD EPYC, Intel Xeon).", "r²SCAN relaxation, 128 runs (158 atoms): 125 to 677 s each on 16 vCPUs (AMD EPYC, Intel Xeon).", "HSE06 single point, 3 runs (158 atoms): 720 to 1,061 s each on 16 vCPUs (AMD EPYC)."]}